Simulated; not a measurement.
{"step": "CCHC* → CHC* + C*", "face": "Co(0001)", "about": "Part of a network of reactions for the thermal atomic layer deposition of Co on itself. The slab was cut from the crystal at rev-vdW-DF2's lattice (a = 2.478, c = 4.003 Å), and is 6.0 Å thick, with its lowest 50% of atoms held. It's a magnet in rev-vdW-DF2, with up to 1.7 μB on an atom, and the learned potentials that proposed its structures take no spin. In rev-vdW-DF2's tests of this slab with Cl, CO and an adatom, a finer k-mesh than the energies' moved an energy of adsorption by up to 0.02 eV (1.2%), a wider cell (where the site was the same) by 0.01 eV (0.7%), and more held layers by 0.02 eV (0.9%), where the percentages are of those energies' mean size. r²SCAN+rVV10 makes the clean slab a stronger magnet than rev-vdW-DF2 does (1.80 μB an atom against 1.67), and can stand apart on it: counted from CH₄ and H₂, it puts a C atom 0.67 eV higher, against at most 0.13 on the pure metals without spin.", "method": "Plane-wave PAW DFT in our DFT code. rev-vdW-DF2 made the structures and vibrations, from starts that learned potentials proposed, and r²SCAN+rVV10, optB88-vdW and RPBE are single points on those structures. optB88-vdW is close kin to rev-vdW-DF2, so their agreement shows little, and RPBE has no dispersion, so it binds large fragments too weakly. A star marks what is adsorbed. Each fragment is alone in its cell on a clean face, where a film that grows is crowded and rough. Energies are electronic, with no zero-point energy unless they say so. The slab is Co64, with its lowest 32 atoms held, in a cell of 0.85 nm² by 22.5 Å, with a dipole correction. Its k-mesh is 2×2 shifted for structures and 3×3 shifted for energies, which are extrapolated from a Gaussian smearing of 0.2 eV. Each energy had a search for lower electronic states. rev-vdW-DF2's also tested for a magnet, and the other methods have spin only where it found one. Wavenumbers are with the slab held still, so by the reduced mass the stretch of a bond to one of its atoms is too low, by up to about half where that atom is much the lighter. Reactants and products are each at their lowest found, and apart, from runs that aren't among those timed here. Atoms count as bonded within 1.22 times the sum of their covalent radii plus 0.1 Å, and hollows of different stacking aren't told apart.", "search": "The learned potential PET-MAD began 18 scans and 40 guesses with the bonds half made, and refined the lowest, which it also tried at 24 other places. Another learned potential climbed from 32 copies of the lowest tops. DFT tried 2 of the lowest paths, and a lower one may exist. Moves between sites and conformers are taken to be faster than the step. One calculator jumped between all these structures, which is the likely cause of any warning on its trajectory's energy.", "known_errors": ["Against 15 barriers of small molecules on Ru, Rh, Ir and NiAl, derived from measurements (three are those of functionals that match molecular beams, one of them RPBE), the mean absolute error was 0.41 eV (46% of the mean size) in rev-vdW-DF2, 0.50 (55%) in r²SCAN+rVV10, 0.35 (39%) in optB88-vdW and 0.16 (18%) in RPBE. On average rev-vdW-DF2 put the 7 from the gas 0.56 eV (77%) too low, the 5 splittings on the surface 0.29 eV (31%) too low and the 3 recombinations 0.28 eV (22%) too high. In rev-vdW-DF2, 29 differences between them of over 0.2 eV (0.87 on average) were 58% off, and 86% had the right sign. So rev-vdW-DF2 missed our pass mark (0.2 eV and 25%, with differences under 50% off and 85% right in sign). RPBE met it. Trends between faces are barely tested. No measured case had a halogen, a precursor or a large ligand, or was on Mo or a silicide.", "A random 162 steps were searched again on PET-MAD alone, about three times as hard and from another seed. In rev-vdW-DF2 its top was over 0.1 eV lower (about 14% of a typical barrier) in 24, and that much higher in 11. Only 10 of the lower ones were converged saddles that lead to the products, and those were at most 0.5 eV lower.", "As a test of the program alone, VASP made r²SCAN+rVV10 single points on the same structures for 1099 steps of smaller fragments without spin. Its barriers differed from our DFT code's by a mean 0.004 eV (0.6% of their mean size), and by at most 0.03."], "outcome": "The top is a saddle that was converged on DFT's forces, with a negative curvature along its mode. DFT relaxations from its two sides gave the structures before and after it. Those could stop at 0.05 eV/Å, so either may be a shelf and no true minimum.", "top_above_the_reactants_eV": {"rev-vdW-DF2": 1.08, "r²SCAN+rVV10": 1.13, "optB88-vdW": 1.1, "RPBE": 1.2, "range": "0.12 eV, 11% of their mean size (0.05 eV without RPBE)"}, "reaction_energy_eV": {"rev-vdW-DF2": 0.11, "r²SCAN+rVV10": 0.18, "optB88-vdW": 0.13, "RPBE": 0.26, "range": "0.15 eV, 88% of their mean size (0.07 eV without RPBE)", "signs": "agree"}, "rates": {"about": "By transition-state theory, at kT/h over the highest in free energy of the top and the two sides, with no tunnelling, diffusion or count of equivalent paths. Where two fragments meet, a constant is per site, and is to be multiplied by both coverages. The adsorbate's atoms vibrate harmonically on a rigid slab, with imaginary modes and those under 50 cm⁻¹ raised to that, which understates the entropy of what is loosely bound.", "°C": [200, 300, 400], "forward": {"rev-vdW-DF2_zero_point_change_to_the_top_eV": -0.07, "rev-vdW-DF2_prefactor_over_the_top_at_300_°C_per_s": "1.3e+13", "log10_rate_constant_per_s": {"rev-vdW-DF2": [2.3, 4.3, 5.7], "r²SCAN+rVV10": [1.8, 3.8, 5.3], "optB88-vdW": [2.1, 4.1, 5.5], "RPBE": [1.0, 3.2, 4.7], "range": [1.3, 1.1, 1.0], "range_without_RPBE": [0.5, 0.5, 0.4]}}, "backward": {"rev-vdW-DF2_zero_point_change_to_the_top_eV": -0.02, "rev-vdW-DF2_prefactor_over_the_top_at_300_°C_per_s": "7.9e+12", "log10_rate_constant_per_s": {"rev-vdW-DF2": [2.7, 4.5, 5.8], "r²SCAN+rVV10": [2.9, 4.7, 6.0], "optB88-vdW": [2.6, 4.5, 5.7], "RPBE": [3.0, 4.8, 6.0], "range": [0.4, 0.3, 0.3], "range_without_RPBE": [0.3, 0.2, 0.3]}}}, "in_rev-vdW-DF2": {"apart": {"CCHC*": "C to 3 Co (×2); C to 1 Co", "C*": "C to 3 Co", "CHC*": "C to 3 Co (×2)"}, "along_the_path": {"before": {"eV_against_the_top_on_the_structures_mesh": -0.69, "parting_C1–C2_Å": 1.44, "bonded": "C to 3 Co (×2)"}, "top": {"eV_against_the_top_on_the_structures_mesh": 0.0, "parting_C1–C2_Å": 2.02, "bonded": "C to 3 Co (×2); C to 2 Co"}, "after": {"eV_against_the_top_on_the_structures_mesh": -0.11, "parting_C1–C2_Å": 2.51, "bonded": "C to 3 Co (×2); C to 2 Co"}}, "at_the_top": {"bonds_to_the_slab_Å": {"C1–Co(s)": [1.75, 1.78, 1.84], "C2–Co(s)": [2.05, 2.13], "C4–Co(s)": [1.79, 1.96, 2.0]}, "own_bonds_Å": {"C2–H3": 1.09, "C2–C4": 1.35}, "bader_charge_e": -1.2, "bader_charges_e": {"C1": -0.6, "C2": -0.25, "H3": 0.13, "C4": -0.49}, "work_function_eV": {"clean": 5.21, "with_it": 4.94}, "d_band_centre_of_the_bonded_atoms_when_clean_eV": -1.39, "moment_of_the_cell_μB": {"clean": 106.89, "with_it": 103.22}, "largest_move_of_a_slab_atom_Å": 0.17, "wavenumbers_cm-1": "191i 236 336 406 423 482 496 515 725 940 1360 3136", "structure_Å": "C1 0.00 0.00 1.04; C2 1.81 0.58 1.71; H3 1.46 0.87 2.70; C4 2.89 -0.09 1.25; Co(s) 1.39 -0.83 0.16; Co(s) 0.16 1.48 0.06; Co(s) -1.16 -0.84 0.03; Co(s) 2.65 1.46 0.07; Co(s) 3.96 -0.84 0.03"}}, "run_times": ["a search for a fragment's poses with the learned potential PET-MAD (68 atoms): 293 s on 16 vCPUs (AMD EPYC).", "a search for a step's saddles with the learned potential PET-MAD (68 atoms): 684 s on 16 vCPUs (Intel Xeon).", "rev-vdW-DF2 search for a saddle and its ends in our DFT code, with the learned potential PET-MAD choosing the steps, 2 runs (68 atoms): 382 to 651 s each on 16 vCPUs (AMD EPYC, Intel Xeon).", "rev-vdW-DF2 relaxation of a slab in our DFT code (64 atoms): 82 s on 16 vCPUs (Intel Xeon).", "rev-vdW-DF2 single point on a slab in our DFT code, with a search for lower electronic states, 3 runs (64 to 68 atoms): 138 to 294 s each on 16 vCPUs (Intel Xeon).", "r²SCAN+rVV10 single point on a slab in our DFT code, with a search for lower electronic states, 2 runs (64 to 68 atoms): 241 to 353 s each on 16 vCPUs (AMD EPYC).", "optB88-vdW single point on a slab in our DFT code, with a search for lower electronic states, 2 runs (64 to 68 atoms): 163 to 277 s each on 16 vCPUs (AMD EPYC, Intel Xeon).", "RPBE single point on a slab in our DFT code, with a search for lower electronic states, 2 runs (64 to 68 atoms): 124 to 168 s each on 16 vCPUs (AMD EPYC, Intel Xeon).", "searches for saddles and their ends with a learned potential, and not DFT (68 atoms): 10 s on one shared H100.", "rev-vdW-DF2 force constants of an adsorbate by finite differences in our DFT code (68 atoms): 436 s on 16 vCPUs (AMD EPYC)."]}